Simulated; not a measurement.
{"formula": "Sr2Cu2HfSe5", "space_group": "C2/m", "property": "effective masses", "method": {"name": "r²SCAN without spin–orbit coupling or phonons, as the bare bands' conductivity masses, averaged over each edge's carriers at 300 K", "program": "The DFT code and BoltzTraP2 26.3.1"}, "notes": ["A carrier's mass is the harmonic mean over directions.", "The distance to the next band is the least at one k-point, among the states within 0.1 eV of the edge.", "Coordinates of k are in the reciprocal axes of the conventional cell.", "The remaining notes are on the crystal's structure and ground state.", "r²SCAN puts Cu's and Ag's filled d levels too high, so such a compound's gap is typically 0.6 to 1.1 eV too narrow, and can close."], "caution": "Some of these results are doubtful; see the notes after them.", "values": {"electron_mass_mₑ": 0.45, "electron_masses_by_direction_mₑ": {"along b": 0.23, "at 12° from [10−1]": 0.51, "at 10° from [101]": 3.2}, "electron_density_of_states_mass_mₑ": 0.65, "effective_density_of_conduction_states_at_300_K_per_cm3": 1.3e+19, "conduction_bottom_at": "zone-boundary point k = (1, 0, 0)", "distance_to_the_next_conduction_band_eV": 1.35, "hole_mass_mₑ": 0.7, "hole_masses_by_direction_mₑ": {"along b": 0.37, "along c": 1.1, "normal to the bc plane": 1.7}, "hole_density_of_states_mass_mₑ": 0.81, "effective_density_of_valence_states_at_300_K_per_cm3": 1.8e+19, "valence_top_at": "Γ", "distance_to_the_next_valence_band_eV": 0.03}, "structure": {"cell": {"a": 13.548, "b": 4.031, "c": 9.557, "beta": 116.21}, "sites": [["Sr", "4i", 0.171, 0, 0.7035], ["Cu", "4i", 0.446, 0, 0.7132], ["Hf", "2a", 0, 0, 0], ["Se", "2d", 0, 0.5, 0.5], ["Se", "4i", 0.1551, 0, 0.2979], ["Se", "4i", 0.3821, 0, 0.0532]], "relaxed_in": "r²SCAN", "starting_structure": "a calculated one, made by putting other elements into a structure from the Materials Project or the Crystallography Open Database and relaxing it with the learned potential PET-OMat"}, "ground_state": {"method": "r²SCAN", "program": "dft", "energy_above_hull_meV_per_atom": 11, "magnetic_order": "none"}, "notes_on_the_results": {"notes": ["The gap of these bands, 0.28 eV, is well under HSE06's with spin–orbit coupling, 0.73, so a light band's mass is probably too light."], "on_the_method": {"known_error": "These bands' gap is far from HSE06's, which our tests don't cover, and a light band's mass can then be off by a factor of two or more."}}, "run_times": {"this_property": ["r²SCAN single point with band energies, 6 runs (10 atoms, 108 k-points): from 14 s (bands at 69 k-points) to 24 s (bands at 256 k-points) on 16 vCPUs (AMD EPYC), summing to 1.8 min.", "BoltzTraP2, band interpolation and Boltzmann transport (10 atoms, 4 bands, 585 irreducible k-points): 38 s on 4 vCPUs (AMD EPYC).", "Together these used 32 vCPU-minutes."]}}